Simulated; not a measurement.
{"material": "amorphous Fe₆₆B₁₃Co₁₁Mo₁₀", "nominal_atomic_percent": {"B": 13.0, "Co": 11.0, "Fe": 66.0, "Mo": 10.0}, "how_its_cells_were_made": "The learned potential PET-OMat-S 1.0 cooled 4 melts of about 100 atoms (starting temperature 2900 to 3500 K) at 79 to 97 K/ps, with its pressure corrected to DFT's, to 45% of their starting temperature, and then to 300 K in a few ps. VASP, in r²SCAN at one k-point, with collinear spin from a ferromagnetic start, then relaxed each glass's atoms and volume at 0 K. So fast a quench leaves more disorder than a real glass has, and the composition may really crystallise or unmix.", "cell": "Number 2 of 4. One cell's values scatter about the glass's.", "atoms_in_the_cell": {"B": 13, "Co": 11, "Fe": 66, "Mo": 10}, "structure": {"method": "A learned potential's quench, relaxed in r²SCAN by VASP.", "cubic_cell_side_angstrom": 10.442, "positions_angstrom": {"B": [[10.03, 2.44, 2.66], [9.91, 6.09, 2.61], [5.56, 0.36, 10.18], [2.39, 0.04, 7.88], [7.46, 7.1, 5.2], [4.41, 7.75, 1.68], [7.14, 3.82, 6.13], [6.92, 7.78, 3.72], [2.58, 5.06, 1.5], [8.49, 1.43, 0.19], [4.89, 8.4, 7.9], [5.24, 1.3, 7.18], [0.63, 9.26, 10.34]], "Co": [[0.62, 9.43, 3.35], [3.66, 4.35, 5.74], [5.4, 2.1, 9.15], [8.42, 8.96, 8.01], [5.5, 4.47, 7.89], [7.96, 4.69, 7.9], [0.64, 1.82, 4.3], [4.36, 5.82, 1.26], [1.36, 8.21, 5.33], [9.63, 0.27, 9.38], [2.31, 4.99, 7.33]], "Fe": [[4.08, 0.7, 2.67], [5.88, 5.28, 5.15], [3.65, 1.38, 0.25], [2.4, 7.51, 0.87], [7.88, 6.01, 3.28], [1.74, 1.56, 2.11], [8.41, 8.92, 2.74], [2.13, 9.81, 1.36], [2.64, 8.67, 9.14], [1.37, 3.34, 5.87], [6.38, 8.82, 9.45], [0.09, 7.95, 1.61], [4.36, 10.39, 8.56], [7.31, 0.58, 9.13], [4.47, 9.52, 0.81], [8.59, 6.46, 0.91], [0.88, 3.3, 8.46], [8.84, 8.73, 0.02], [9.2, 2.43, 8.71], [9.01, 0.91, 4.02], [5.37, 8.07, 5.37], [10.34, 5.26, 7.59], [5.78, 1.88, 1.19], [3.12, 2.39, 4.23], [5.14, 6.69, 3.35], [1.34, 3.82, 2.72], [7.05, 1.41, 5.54], [3.31, 9.02, 6.55], [0.35, 7.25, 9.55], [5.65, 9.13, 3.0], [0.49, 9.29, 7.97], [7.62, 9.27, 5.2], [0.82, 1.15, 6.95], [3.3, 1.19, 6.42], [3.74, 3.18, 1.88], [7.04, 2.45, 7.65], [6.52, 7.55, 1.34], [8.47, 5.41, 5.68], [9.07, 4.27, 1.89], [9.97, 4.43, 4.09], [6.19, 9.87, 7.03], [7.71, 3.43, 4.08], [4.58, 7.33, 9.83], [9.69, 7.41, 4.22], [3.31, 6.67, 5.27], [10.24, 2.67, 0.51], [9.54, 7.41, 6.69], [2.04, 3.38, 0.19], [10.1, 9.78, 5.47], [8.05, 2.18, 2.04], [4.61, 4.01, 10.19], [7.16, 10.25, 1.05], [2.17, 0.12, 4.7], [8.47, 6.78, 8.97], [0.61, 5.47, 0.95], [5.48, 2.69, 3.59], [4.18, 6.52, 7.48], [0.88, 5.77, 5.44], [6.44, 5.78, 9.86], [6.78, 0.65, 3.31], [4.9, 0.2, 4.98], [9.58, 4.76, 9.76], [1.65, 7.17, 7.37], [3.68, 4.81, 3.53], [8.77, 0.55, 7.03], [5.26, 2.88, 5.92]], "Mo": [[6.7, 7.06, 7.29], [3.27, 8.66, 3.47], [6.32, 4.53, 1.97], [9.3, 2.94, 6.24], [10.01, 0.27, 1.49], [7.37, 3.42, 10.23], [2.49, 5.64, 9.57], [1.49, 0.88, 9.7], [1.72, 6.54, 3.12], [3.2, 2.67, 8.24]]}}, "density": {"method": "The volume that VASP's r²SCAN gave after the learned potential's quench.", "known_error": "Against 31 measured amorphous metals it was 3% high on average, and its root-mean-square error in a change was 9%.", "g_per_cm3": 7.93}}